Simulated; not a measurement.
{"material": "amorphous SiO₂/largely crystalline HfO₂ with an oxide layer of 75% Y and 25% Ti", "family": "dipole layers between amorphous silica and largely crystalline hafnia", "design": {"dopant": "Ti", "codopant": "Y", "share": 75}, "added_cations_1e14_per_cm2": {"Ti": 1.81, "Y": 5.44}, "method": "Learned potentials made this structure. NEP89 quenched the two films, and PET-MAD relaxed them, and then, with every mass set to 25 u, melted the middle of the stack at 5000 K, held it at 3200 K for 4.5 ps, cooled it to 1400 K in 9 ps and then to 100 K, and relaxed it. r²SCAN at 500 eV (PAW, Γ point, dipole correction) then relaxed it for up to 12 steps, towards 0.12 eV/Å. Atoms tagged 0 stayed where the potentials put them, and those tagged 2 moved as one body. The undoped stacks' and crystalline oxides' values were calculated beforehand in the DFT code, with the same PAW files. A threshold shift is the vacuum step of a blank, which is the same stack with a layer of HfO₂, less this stack's.", "check_against_measurements": "This method missed its check: for six elements, differences between mean shifts were 0.32 V off, where 0.25 was allowed and predicting no change gives 0.44. That supports a large change's direction, and not its size. The other quantities are unchecked. Measured with Ti alone, in other stacks: about +0.25 V for 1 nm of its oxide (Maeng et al., Applied Physics Letters 96, 082905, 2010). Measured with Y alone, in other stacks: −0.14 V for 0.1 nm of its oxide, and −0.22 V for 0.7 nm (Zheng et al., IEEE Transactions on Electron Devices, 2022).", "limits": "There is no silicon channel, gate metal or fixed charge, and the layer was put at the interface by hand. The potentials have no explicit long-range electrostatics. PET-MAD's energies favour large dipoles more than r²SCAN's do, so it probably exaggerates differences between layers. The slab's free faces can set its gap. The melt's height is fixed by an assumed volume for each oxide, which the added thickness mostly repeats.", "note": "This is one small glass. Its step scatters from glass to glass by 0.6 to 1.2 V, depending on the layer, so only the mean of many is a prediction. A state's shares are as the DFT code divides it among the atoms, and another division would give other shares.", "zero_of_the_shifts": "The blank only adds HfO₂ to HfO₂, which should shift nothing, yet its vacuum step lies 0.26 ± 0.05 V from that of the stack with no layer, for an unknown cause. So the zero of these shifts is unsure by about that much, and those from the blank were mostly more negative than the measured ones. This layer's mean shift is negative from the blank and positive from the stack with no layer, so the calculation doesn't show which way it moves a threshold.", "threshold_shift_of_all_cells_V": {"mean": -0.217, "standard_error": 0.07, "cells": 128, "mean_from_the_stack_with_no_layer": 0.047}, "r2SCAN": {"vacuum_step_hafnia_less_silica_eV": -1.04, "slab_gap_eV": 2.693, "highest_filled_state_shares": {"O": 0.95, "Si": 0.0, "Hf": 0.05, "Ti": 0.0, "Y": 0.0}, "lowest_empty_state_shares": {"O": 0.2, "Si": 0.0, "Hf": 0.04, "Ti": 0.76, "Y": 0.0}, "threshold_shift_V": -0.519, "largest_force_left_eV_per_angstrom": 0.051, "dopants": {"Ti": {"effective_coordination_number": 4.86, "oxygen_bond_angstrom": 1.933, "share_of_its_oxygens_on_Si": 0.09, "share_of_its_oxygens_on_Hf": 0.91}, "Y": {"effective_coordination_number": 4.57, "oxygen_bond_angstrom": 2.222, "share_of_its_oxygens_on_Si": 0.56, "share_of_its_oxygens_on_Hf": 0.52}}, "Si_O_Si_bridges": 40, "oxygens_on_one_Si": 16, "O_O_bonds": 0}, "structure_from_the_learned_potentials": {"cell_angstrom": [10.5, 10.5, 29.0], "elements": "O O Si O O O O Si Si O O Si O O O Si O O Si Si Si O O Si O O O Si O O Si Si O O O O O Si Si O O O Si Si O O Si O O Si O O O O O O O O O Si O Si Si O O O O Si Si O O Si O Hf O Hf O Hf Hf O O Hf Hf O O O O Hf O O O O O O O Hf O Hf O Hf O Hf O O Hf O O Hf O O O Hf O Hf O O O O O Hf O O O Hf O O O O Hf Hf O Hf Hf Hf O O O Hf O O O O O Hf O Ti O Y Y Ti Y O O Y O O O O Y O O O O Y O", "tags": "011101000101001110010010000011001100010010101110111010100001101011110111112211121121222211222112111112122111222222221111121112121221121222211222111111111111111111111", "positions_angstrom": [[2.293, 9.936, 7.097], [7.664, 0.42, 10.143], [9.937, 8.18, 18.164], [2.723, 5.858, 10.372], [10.026, 10.475, 7.303], [8.696, 2.115, 11.879], [7.614, 9.796, 5.994], [3.198, 8.731, 6.503], [0.568, 2.601, 8.57], [4.11, 1.39, 12.421], [9.346, 1.275, 5.206], [3.979, 10.47, 11.66], [1.461, 1.271, 8.578], [9.196, 4.045, 5.337], [5.617, 3.348, 12.864], [9.154, 5.191, 13.111], [0.739, 4.792, 17.864], [6.15, 9.936, 8.149], [1.002, 10.329, 7.997], [8.892, 3.351, 10.763], [3.392, 6.002, 7.379], [3.493, 7.612, 7.656], [6.62, 7.618, 13.622], [0.441, 7.893, 5.703], [5.853, 1.203, 6.188], [0.282, 7.858, 7.344], [1.754, 5.787, 7.446], [6.083, 5.442, 6.645], [7.539, 5.178, 13.382], [4.996, 0.14, 10.371], [0.398, 6.431, 8.155], [9.341, 2.633, 6.126], [9.483, 4.662, 11.6], [4.034, 3.579, 10.644], [2.081, 8.043, 5.431], [0.166, 2.857, 7.028], [4.703, 9.292, 6.021], [2.953, 4.383, 9.704], [6.062, 10.117, 6.533], [10.09, 9.16, 5.122], [2.854, 3.604, 12.976], [6.029, 2.026, 8.648], [0.769, 6.956, 13.738], [9.2, 10.286, 5.897], [0.891, 9.377, 9.267], [1.606, 3.685, 9.25], [1.082, 9.716, 10.82], [9.614, 5.577, 7.559], [4.661, 9.756, 17.732], [4.16, 2.996, 12.284], [9.86, 2.689, 9.635], [6.267, 6.156, 8.088], [5.721, 6.096, 11.637], [4.55, 5.86, 6.178], [2.407, 0.047, 11.156], [10.116, 6.56, 5.191], [7.469, 5.895, 5.872], [5.995, 3.833, 6.649], [8.076, 2.392, 7.106], [6.211, 0.513, 9.376], [4.269, 9.215, 12.605], [9.087, 5.544, 5.982], [8.642, 0.486, 11.463], [3.85, 4.76, 8.349], [1.412, 8.22, 11.367], [9.608, 6.755, 13.547], [5.055, 5.763, 14.29], [1.438, 6.673, 10.942], [6.465, 2.39, 7.131], [7.539, 3.813, 10.129], [0.339, 6.484, 9.751], [6.187, 6.122, 13.142], [7.445, 1.001, 15.228], [7.811, 0.641, 19.818], [4.539, 0.568, 21.869], [8.031, 1.83, 23.448], [1.227, 6.064, 12.428], [0.982, 5.668, 19.763], [1.75, 6.411, 16.746], [6.277, 2.981, 23.877], [4.804, 4.58, 18.015], [1.679, 10.033, 15.537], [9.777, 4.415, 22.346], [6.591, 2.188, 19.886], [4.538, 5.818, 21.863], [9.784, 0.539, 23.822], [1.028, 0.573, 21.864], [4.533, 7.077, 23.445], [2.592, 9.928, 20.148], [9.808, 2.622, 16.518], [9.787, 8.23, 23.875], [8.034, 8.546, 22.062], [4.536, 8.544, 22.056], [2.13, 0.254, 17.519], [1.256, 5.872, 14.862], [4.532, 1.83, 23.448], [8.177, 3.933, 18.296], [4.514, 5.74, 19.681], [6.319, 9.088, 15.795], [5.404, 0.37, 16.276], [6.603, 9.644, 20.128], [1.029, 1.83, 23.447], [0.695, 9.125, 18.593], [1.028, 3.297, 22.055], [1.03, 7.081, 23.442], [8.668, 9.202, 17.828], [2.158, 6.916, 18.726], [6.224, 3.078, 18.193], [6.288, 0.54, 23.82], [4.531, 3.292, 22.053], [2.781, 5.788, 23.807], [9.784, 9.667, 22.348], [8.027, 5.823, 21.864], [2.78, 4.411, 22.343], [8.029, 3.296, 22.057], [1.023, 5.821, 21.862], [9.474, 1.417, 18.677], [2.778, 4.781, 20.198], [9.736, 7.004, 19.363], [8.879, 0.787, 16.711], [10.064, 10.154, 15.562], [2.781, 8.228, 23.873], [4.527, 1.965, 17.371], [2.999, 8.881, 18.481], [9.881, 4.429, 20.151], [6.282, 5.788, 23.821], [10.412, 7.324, 16.868], [6.281, 8.23, 23.878], [0.854, 0.401, 19.65], [6.287, 9.663, 22.351], [8.039, 0.572, 21.866], [2.55, 2.212, 17.218], [8.093, 5.546, 19.655], [6.28, 4.415, 22.347], [6.253, 4.775, 20.197], [9.779, 2.982, 23.875], [2.781, 0.538, 23.815], [8.033, 7.078, 23.449], [2.78, 2.979, 23.873], [7.098, 6.584, 18.415], [9.667, 10.105, 20.344], [1.034, 8.547, 22.051], [9.778, 5.789, 23.817], [2.784, 9.663, 22.348], [4.547, 7.636, 19.218], [4.58, 4.859, 16.0], [1.274, 2.366, 18.804], [5.908, 5.023, 9.835], [1.351, 3.605, 14.393], [10.011, 3.274, 18.178], [4.576, 8.22, 14.501], [9.637, 4.006, 14.082], [1.257, 8.437, 14.096], [8.118, 9.01, 14.378], [6.17, 3.681, 15.977], [2.351, 8.397, 16.514], [7.021, 0.927, 17.718], [2.897, 4.02, 16.067], [7.27, 2.99, 14.168], [10.195, 10.443, 11.28], [3.883, 6.476, 16.402], [1.74, 1.664, 15.432], [8.035, 10.175, 12.687], [6.43, 8.559, 18.26], [3.803, 10.296, 15.176]]}, "structure_after_r2SCAN": {"cell_angstrom": [10.5, 10.5, 29.0], "elements": "O O Si O O O O Si Si O O Si O O O Si O O Si Si Si O O Si O O O Si O O Si Si O O O O O Si Si O O O Si Si O O Si O O Si O O O O O O O O O Si O Si Si O O O O Si Si O O Si O Hf O Hf O Hf Hf O O Hf Hf O O O O Hf O O O O O O O Hf O Hf O Hf O Hf O O Hf O O Hf O O O Hf O Hf O O O O O Hf O O O Hf O O O O Hf Hf O Hf Hf Hf O O O Hf O O O O O Hf O Ti O Y Y Ti Y O O Y O O O O Y O O O O Y O", "tags": "011101000101001110010010000011001100010010101110111010100001101011110111112211121121222211222112111112122111222222221111121112121221121222211222111111111111111111111", "positions_angstrom": [[2.293, 9.936, 7.097], [7.66, 0.42, 10.121], [9.621, 8.326, 18.097], [2.713, 5.853, 10.378], [10.026, 10.475, 7.303], [8.701, 2.115, 11.84], [7.614, 9.796, 5.994], [3.198, 8.731, 6.503], [0.568, 2.601, 8.57], [4.1, 1.416, 12.401], [9.346, 1.275, 5.206], [3.944, 10.508, 11.628], [1.461, 1.271, 8.578], [9.196, 4.045, 5.337], [5.558, 3.406, 12.866], [8.991, 5.256, 13.028], [0.395, 4.93, 17.775], [6.15, 9.936, 8.149], [1.002, 10.329, 7.997], [8.846, 3.345, 10.728], [3.392, 6.002, 7.379], [3.493, 7.612, 7.656], [6.442, 7.692, 13.658], [0.441, 7.893, 5.703], [5.853, 1.203, 6.188], [0.282, 7.858, 7.344], [1.754, 5.787, 7.446], [6.083, 5.442, 6.645], [7.387, 5.271, 13.328], [4.981, 0.156, 10.357], [0.398, 6.431, 8.155], [9.341, 2.633, 6.126], [9.386, 4.689, 11.547], [4.027, 3.578, 10.632], [2.081, 8.043, 5.431], [0.166, 2.857, 7.028], [4.703, 9.292, 6.021], [2.947, 4.381, 9.7], [6.062, 10.117, 6.533], [10.09, 9.16, 5.122], [2.791, 3.618, 12.923], [6.029, 2.026, 8.648], [0.588, 7.031, 13.66], [9.2, 10.286, 5.897], [0.88, 9.374, 9.258], [1.601, 3.689, 9.246], [1.074, 9.729, 10.805], [9.614, 5.577, 7.559], [4.34, 9.907, 17.671], [4.122, 3.021, 12.269], [9.847, 2.71, 9.613], [6.267, 6.156, 8.088], [5.623, 6.191, 11.592], [4.55, 5.86, 6.178], [2.377, 0.105, 11.116], [10.116, 6.56, 5.191], [7.469, 5.895, 5.872], [5.995, 3.833, 6.649], [8.076, 2.392, 7.106], [6.204, 0.52, 9.372], [4.182, 9.246, 12.57], [9.087, 5.544, 5.982], [8.631, 0.493, 11.443], [3.85, 4.76, 8.349], [1.454, 8.239, 11.342], [9.457, 6.821, 13.386], [4.868, 5.825, 14.216], [1.437, 6.688, 10.931], [6.465, 2.39, 7.131], [7.484, 3.782, 10.094], [0.335, 6.498, 9.747], [6.033, 6.215, 13.113], [7.18, 1.045, 15.157], [7.447, 0.802, 19.739], [4.161, 0.739, 21.782], [7.653, 2.001, 23.361], [1.155, 6.099, 12.412], [0.619, 5.803, 19.681], [1.429, 6.558, 16.685], [5.899, 3.152, 23.79], [4.458, 4.737, 17.922], [1.401, 10.147, 15.484], [9.399, 4.587, 22.258], [6.223, 2.349, 19.822], [4.16, 5.989, 21.776], [9.406, 0.711, 23.735], [0.65, 0.745, 21.777], [4.155, 7.249, 23.358], [2.243, 10.082, 20.083], [9.373, 2.752, 16.425], [9.409, 8.402, 23.788], [7.656, 8.717, 21.974], [4.158, 8.716, 21.969], [1.833, 0.389, 17.443], [0.998, 5.956, 14.819], [4.154, 2.001, 23.361], [7.826, 4.07, 18.224], [4.1, 5.877, 19.599], [6.007, 9.2, 15.782], [5.084, 0.493, 16.201], [6.254, 9.802, 20.036], [0.651, 2.002, 23.359], [0.38, 9.263, 18.532], [0.65, 3.469, 21.968], [0.652, 7.252, 23.354], [8.357, 9.349, 17.746], [1.901, 7.005, 18.673], [5.875, 3.217, 18.119], [5.91, 0.711, 23.732], [4.153, 3.463, 21.966], [2.402, 5.959, 23.72], [9.406, 9.839, 22.261], [7.649, 5.995, 21.777], [2.402, 4.582, 22.255], [7.65, 3.468, 21.97], [0.645, 5.992, 21.774], [9.143, 1.569, 18.61], [2.394, 4.886, 20.129], [9.428, 7.159, 19.3], [8.577, 0.885, 16.669], [9.798, 10.273, 15.522], [2.403, 8.399, 23.786], [4.199, 2.088, 17.286], [2.694, 9.026, 18.437], [9.518, 4.576, 20.063], [5.904, 5.96, 23.734], [10.102, 7.467, 16.801], [5.903, 8.401, 23.791], [0.501, 0.549, 19.581], [5.909, 9.835, 22.263], [7.661, 0.744, 21.779], [2.225, 2.339, 17.138], [7.737, 5.693, 19.551], [5.902, 4.586, 22.26], [5.882, 4.977, 20.088], [9.401, 3.153, 23.788], [2.403, 0.71, 23.728], [7.655, 7.249, 23.362], [2.402, 3.151, 23.786], [6.892, 6.74, 18.231], [9.305, 10.259, 20.251], [0.655, 8.719, 21.964], [9.4, 5.961, 23.73], [2.406, 9.835, 22.261], [4.258, 7.76, 19.126], [4.297, 4.979, 15.921], [0.921, 2.499, 18.696], [5.888, 5.054, 9.846], [1.195, 3.707, 14.242], [9.652, 3.419, 18.08], [4.35, 8.281, 14.481], [9.462, 4.092, 14.029], [1.051, 8.515, 14.038], [7.873, 9.139, 14.407], [5.898, 3.781, 15.947], [2.043, 8.525, 16.5], [6.7, 1.086, 17.644], [2.635, 4.115, 15.973], [7.153, 3.118, 14.251], [10.185, 10.444, 11.271], [3.572, 6.611, 16.236], [1.435, 1.789, 15.348], [8.008, 10.186, 12.657], [6.111, 8.684, 18.169], [3.512, 10.376, 15.101]]}, "run_times": ["melt and quench of 2 cells with the learned potential PET-MAD, 64 runs (165 atoms): 2,120 to 9,281 s each on 4 vCPUs (AMD EPYC, Intel Xeon).", "r²SCAN relaxation, 128 runs (165 atoms): 113 to 1,138 s each on 16 vCPUs (AMD EPYC, Intel Xeon).", "HSE06 single point, 4 runs (165 atoms): 720 to 931 s each on 16 vCPUs (Intel Xeon)."]}